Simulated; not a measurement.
{"formula": "Y2Co4AlGe3", "space_group": "P-4m2", "property": "a calculation that gave no result", "of": {"calculation": "magnetocrystalline anisotropy", "settings": {"functional": "r2SCAN", "self-consistent": false}}, "method": {"name": "magnetocrystalline anisotropy, for the crystal as relaxed in r²SCAN", "program": "dft"}, "notes": ["The remaining notes are on the crystal's structure and ground state.", "r²SCAN puts the magnetic metals Cr, Fe and Co too low in energy beside many of their compounds, so one that has been made can seem unstable, most of all where that element is among its competing phases.", "r²SCAN can give a metal moments that are too large, or that the real one lacks, and can choose the wrong order."], "caution": "The crystal's structure or ground state is in some doubt; see the notes after the results.", "structure": {"cell": {"a": 3.969, "c": 10.007}, "sites": [["Y", "2g", 0, 0.5, 0.2516], ["Co", "1a", 0, 0, 0], ["Co", "1b", 0.5, 0.5, 0], ["Co", "2g", 0, 0.5, 0.6342], ["Al", "1c", 0.5, 0.5, 0.5], ["Ge", "1d", 0, 0, 0.5], ["Ge", "2g", 0, 0.5, 0.8687]], "relaxed_in": "r²SCAN", "starting_structure": "a guess, made by putting other elements into a known structure and scaling its cell"}, "ground_state": {"method": "r²SCAN", "program": "dft", "energy_above_hull_meV_per_atom": 106, "magnetic_order": "antiferromagnetic", "kind_of_order_is_decided_in_this_method": false}, "notes_on_the_results": {"notes": ["The anisotropy is not settled, since the spins' response to spin–orbit coupling comes out unstable. An unstable response may be the method's fault, or the calculated collinear order may be no minimum.", "The remaining notes are on the crystal's structure and ground state.", "The magnetic order is undecided, since the lowest states are too close to rank with confidence.", "In its magnetic order, a distortion strains the crystal by up to 0.5% and shifts atoms by up to 0.01 Å, which is averaged out in the structure that is given."]}, "run_times": {"this_calculation": ["r²SCAN single point with force-theorem magnetic anisotropy, stopped by an error, 3 runs (20 atoms, 128 k-points, spin-polarised): 6.0 to 17 min each on 16 vCPUs, summing to 31 min."]}}